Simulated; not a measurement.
{"formula": "Ba2ScNbO6", "space_group": "Fm-3m", "property": "effective masses", "method": {"name": "r²SCAN without spin–orbit coupling or phonons, as the bare bands' conductivity masses, averaged over each edge's carriers at 300 K", "program": "The DFT code and BoltzTraP2 26.3.1", "known_error": "In our tests against HSE06 with spin–orbit coupling, r²SCAN's mean masses were 8% off for the electrons of 12 semiconductors and 13% off for the holes of nine, which were mostly too light."}, "notes": ["The distance to the next band is the least at one k-point, among the states within 0.1 eV of the edge.", "The remaining notes are on the crystal's structure and ground state.", "In a wide-gap oxide of Ti, V, Nb, Ta, Mo or W, the gap in r²SCAN is typically 0 to 15% below the measured edge of absorption, by our tests."], "values": {"electron_mass_mₑ": 0.74, "electron_density_of_states_mass_mₑ": 3.1, "effective_density_of_conduction_states_at_300_K_per_cm3": 1.4e+20, "conduction_bottom_at": "Γ", "distance_to_the_next_conduction_band_eV": 0.0, "hole_mass_mₑ": 2.1, "hole_density_of_states_mass_mₑ": 7.0, "effective_density_of_valence_states_at_300_K_per_cm3": 4.6e+20, "valence_top_at": "Γ", "distance_to_the_next_valence_band_eV": 0.0}, "structure": {"cell": {"a": 8.238}, "sites": [["Ba", "8c", 0.25, 0.25, 0.25], ["Sc", "4a", 0, 0, 0], ["Nb", "4b", 0.5, 0.5, 0.5], ["O", "24e", 0.2571, 0, 0]], "relaxed_in": "r²SCAN", "starting_structure": "a calculated one from the Materials Project"}, "ground_state": {"method": "r²SCAN", "program": "dft", "energy_above_hull_meV_per_atom": 0, "magnetic_order": "none"}, "notes_on_the_results": {"notes": ["Three bands meet at the conduction bottom.", "Three bands meet at the valence top."]}, "run_times": {"this_property": ["r²SCAN single point with band energies, 4 runs (10 atoms, 4×4×4 k-mesh): from 3 s (bands at 1 k-point) to 12 s (bands at 103 k-points) on 4 vCPUs (AMD EPYC), summing to 28 s.", "r²SCAN single point with band energies, 3 runs (10 atoms, 4×4×4 k-mesh): from 6 s (bands at 209 k-points) to 27 s (bands at 320 k-points) on 16 vCPUs, summing to 41 s.", "BoltzTraP2, band interpolation and Boltzmann transport (10 atoms, 9 bands, 393 irreducible k-points): 15 s on 4 vCPUs (AMD EPYC).", "Together these used 14 vCPU-minutes."]}}